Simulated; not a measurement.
{"formula": "Sm2Cu(SO4)2(TeO3)2", "space_group": "P-1", "property": "infrared spectrum", "method": {"name": "r²SCAN, from the harmonic vibrations at Γ and the Born charges, with those charges from Berry phases, and with the electronic permittivity in HSE06", "program": "our DFT code", "known_error": "In our tests of r²SCAN on 200 measured infrared and Raman lines of 41 crystals, half of the frequencies were within 1.6% and nine in ten within 7%, soft ones worst, but no intensity was compared with a measurement; none of those tests used our PAW files with 4f in the core or was on a magnet."}, "notes": ["In our tests HSE06's electronic permittivity was 5% below the measured one in MnO, and 7 to 25% below PBEsol+U's in four oxides.", "By symmetry, the optical modes are 30Ag, seen in Raman spectra alone; and 30Au, seen in infrared spectra alone.", "Only a few kinds of bond are examined in naming a mode's motion, so it may also stretch others.", "The lines are at their harmonic, transverse frequencies. Stability away from Γ wasn't calculated. Intensities are areas, averaged over directions and for a mole of the formula as it's written. A relative one has the largest as 100, and is null where symmetry forbids the line. Only the main shares of the kinetic energy are given.", "The values leave out spin–orbit coupling.", "The remaining notes are on the crystal's structure and ground state.", "Sm is calculated as trivalent, with its 4f electrons held in the core, so their moment and levels are left out. Its PAW file is pslibrary's, regenerated with an added f projector that was set by agreement with VASP.", "Sm's empty 4f level may really lie below the conduction band, and narrow the gap.", "The ground state's values with spin–orbit coupling are our DFT code's without it, plus the changes that VASP finds in r²SCAN, since our DFT code can't add it with our PAW files that hold 4f electrons in the core.", "r²SCAN can choose the wrong magnetic order, or give one to a crystal that really has none."], "caution": "Some of these results are doubtful; see the notes after them.", "structure": {"cell": {"a": 5.207, "b": 7.946, "c": 8.245, "alpha": 62.16, "beta": 74.19, "gamma": 85.52}, "sites": [["Sm", "2i", 0.0672, 0.2492, 0.5204], ["Cu", "1a", 0, 0, 0], ["Te", "2i", 0.4917, 0.731, 0.1492], ["S", "2i", 0.2547, 0.7448, 0.7541], ["O", "2i", 0.1371, 0.7446, 0.9362], ["O", "2i", 0.149, 0.5834, 0.7435], ["O", "2i", 0.1781, 0.9179, 0.5963], ["O", "2i", 0.2541, 0.928, 0.1521], ["O", "2i", 0.2606, 0.5621, 0.3845], ["O", "2i", 0.2708, 0.1851, 0.7627], ["O", "2i", 0.4522, 0.2594, 0.2816]], "relaxed_in": "r²SCAN", "starting_structure": "a measured one from the Crystallography Open Database"}, "values": {"infrared_active_lines": 30, "strongest_line_cm-1": 1190, "its_intensity_km_per_mol": 2364, "total_intensity_km_per_mol": 14692, "highest_polar_longitudinal_frequency_cm-1": 1251, "lines": [{"frequency_cm-1": 71, "symmetry": "Ag", "relative_intensity": null, "raman_active": true, "kinetic_energy": "O 53%, Sm 31%"}, {"frequency_cm-1": 90, "symmetry": "Au", "relative_intensity": 0, "raman_active": false, "kinetic_energy": "Te 26%, Sm 25%, O 24%"}, {"frequency_cm-1": 91, "symmetry": "Ag", "relative_intensity": null, "raman_active": true, "kinetic_energy": "Sm 44%, Te 33%, O 17%"}, {"frequency_cm-1": 95, "symmetry": "Au", "relative_intensity": 1, "raman_active": false, "kinetic_energy": "O 47%, Te 26%, S 16%"}, {"frequency_cm-1": 103, "symmetry": "Ag", "relative_intensity": null, "raman_active": true, "kinetic_energy": "Te 50%, Sm 25%, O 24%"}, {"frequency_cm-1": 113, "symmetry": "Ag", "relative_intensity": null, "raman_active": true, "kinetic_energy": "O 52%, Te 24%, Sm 22%"}, {"frequency_cm-1": 123, "symmetry": "Au", "relative_intensity": 4, "raman_active": false, "kinetic_energy": "Sm 32%, O 31%, Cu 16%"}, {"frequency_cm-1": 126, "symmetry": "Ag", "relative_intensity": null, "raman_active": true, "kinetic_energy": "O 73%"}, {"frequency_cm-1": 137, "symmetry": "Au", "relative_intensity": 3, "raman_active": false, "kinetic_energy": "O 39%, Cu 30%, Sm 18%"}, {"frequency_cm-1": 138, "symmetry": "Ag", "relative_intensity": null, "raman_active": true, "kinetic_energy": "O 35%, Sm 32%, Te 24%"}, {"frequency_cm-1": 147, "symmetry": "Ag", "relative_intensity": null, "raman_active": true, "kinetic_energy": "Te 39%, O 36%, Sm 18%"}, {"frequency_cm-1": 158, "symmetry": "Au", "relative_intensity": 7, "raman_active": false, "kinetic_energy": "O 45%, Cu 28%"}, {"frequency_cm-1": 165, "symmetry": "Au", "relative_intensity": 14, "raman_active": false, "kinetic_energy": "O 46%, Sm 21%"}, {"frequency_cm-1": 168, "symmetry": "Ag", "relative_intensity": null, "raman_active": true, "kinetic_energy": "Sm 39%, O 31%, Te 18%"}, {"frequency_cm-1": 169, "symmetry": "Au", "relative_intensity": 2, "raman_active": false, "kinetic_energy": "O 85%", "motion": "turns SO₄ groups"}, {"frequency_cm-1": 173, "symmetry": "Ag", "relative_intensity": null, "raman_active": true, "kinetic_energy": "Sm 37%, O 35%, Te 22%"}, {"frequency_cm-1": 179, "symmetry": "Au", "relative_intensity": 8, "raman_active": false, "kinetic_energy": "O 44%, Cu 22%, Sm 18%"}, {"frequency_cm-1": 180, "symmetry": "Ag", "relative_intensity": null, "raman_active": true, "kinetic_energy": "O 73%, S 20%", "motion": "shifts SO₄ groups"}, {"frequency_cm-1": 185, "symmetry": "Au", "relative_intensity": 5, "raman_active": false, "kinetic_energy": "O 34%, Cu 28%, Te 21%"}, {"frequency_cm-1": 201, "symmetry": "Ag", "relative_intensity": null, "raman_active": true, "kinetic_energy": "O 65%, Sm 21%"}, {"frequency_cm-1": 208, "symmetry": "Au", "relative_intensity": 4, "raman_active": false, "kinetic_energy": "O 48%, Te 29%, Cu 17%"}, {"frequency_cm-1": 208, "symmetry": "Au", "relative_intensity": 18, "raman_active": false, "kinetic_energy": "O 59%, Sm 29%"}, {"frequency_cm-1": 211, "symmetry": "Ag", "relative_intensity": null, "raman_active": true, "kinetic_energy": "O 83%"}, {"frequency_cm-1": 226, "symmetry": "Ag", "relative_intensity": null, "raman_active": true, "kinetic_energy": "O 85%"}, {"frequency_cm-1": 234, "symmetry": "Au", "relative_intensity": 8, "raman_active": false, "kinetic_energy": "O 77%", "motion": "turns SO₄ groups"}, {"frequency_cm-1": 247, "symmetry": "Au", "relative_intensity": 6, "raman_active": false, "kinetic_energy": "O 85%"}, {"frequency_cm-1": 267, "symmetry": "Ag", "relative_intensity": null, "raman_active": true, "kinetic_energy": "O 83%"}, {"frequency_cm-1": 285, "symmetry": "Au", "relative_intensity": 17, "raman_active": false, "kinetic_energy": "O 59%, Cu 34%"}, {"frequency_cm-1": 310, "symmetry": "Au", "relative_intensity": 20, "raman_active": false, "kinetic_energy": "O 67%, Cu 23%"}, {"frequency_cm-1": 325, "symmetry": "Ag", "relative_intensity": null, "raman_active": true, "kinetic_energy": "O 95%"}, {"frequency_cm-1": 369, "symmetry": "Ag", "relative_intensity": null, "raman_active": true, "kinetic_energy": "O 92%"}, {"frequency_cm-1": 398, "symmetry": "Au", "relative_intensity": 1, "raman_active": false, "kinetic_energy": "O 99%", "motion": "bends SO₄ groups"}, {"frequency_cm-1": 401, "symmetry": "Au", "relative_intensity": 7, "raman_active": false, "kinetic_energy": "O 91%", "motion": "stretches Cu–O"}, {"frequency_cm-1": 423, "symmetry": "Ag", "relative_intensity": null, "raman_active": true, "kinetic_energy": "O 97%"}, {"frequency_cm-1": 426, "symmetry": "Ag", "relative_intensity": null, "raman_active": true, "kinetic_energy": "O 99%", "motion": "bends SO₄ groups"}, {"frequency_cm-1": 429, "symmetry": "Au", "relative_intensity": 22, "raman_active": false, "kinetic_energy": "O 92%"}, {"frequency_cm-1": 457, "symmetry": "Ag", "relative_intensity": null, "raman_active": true, "kinetic_energy": "O 93%"}, {"frequency_cm-1": 489, "symmetry": "Au", "relative_intensity": 20, "raman_active": false, "kinetic_energy": "O 84%"}, {"frequency_cm-1": 492, "symmetry": "Au", "relative_intensity": 8, "raman_active": false, "kinetic_energy": "O 93%", "motion": "bends SO₄ groups"}, {"frequency_cm-1": 493, "symmetry": "Ag", "relative_intensity": null, "raman_active": true, "kinetic_energy": "O 99%", "motion": "bends SO₄ groups"}, {"frequency_cm-1": 577, "symmetry": "Au", "relative_intensity": 5, "raman_active": false, "kinetic_energy": "O 76%, S 24%", "motion": "bends SO₄ groups"}, {"frequency_cm-1": 591, "symmetry": "Ag", "relative_intensity": null, "raman_active": true, "kinetic_energy": "O 77%, S 23%", "motion": "bends SO₄ groups"}, {"frequency_cm-1": 597, "symmetry": "Ag", "relative_intensity": null, "raman_active": true, "kinetic_energy": "O 79%, S 20%", "motion": "bends SO₄ groups"}, {"frequency_cm-1": 597, "symmetry": "Au", "relative_intensity": 30, "raman_active": false, "kinetic_energy": "O 80%, S 18%", "motion": "bends SO₄ groups"}, {"frequency_cm-1": 608, "symmetry": "Au", "relative_intensity": 53, "raman_active": false, "kinetic_energy": "O 89%", "motion": "stretches Te–O"}, {"frequency_cm-1": 619, "symmetry": "Ag", "relative_intensity": null, "raman_active": true, "kinetic_energy": "O 92%", "motion": "stretches Te–O"}, {"frequency_cm-1": 653, "symmetry": "Au", "relative_intensity": 38, "raman_active": false, "kinetic_energy": "O 78%, S 20%", "motion": "bends SO₄ groups"}, {"frequency_cm-1": 656, "symmetry": "Ag", "relative_intensity": null, "raman_active": true, "kinetic_energy": "O 76%, S 24%", "motion": "bends SO₄ groups"}, {"frequency_cm-1": 682, "symmetry": "Au", "relative_intensity": 44, "raman_active": false, "kinetic_energy": "O 89%", "motion": "stretches Te–O"}, {"frequency_cm-1": 692, "symmetry": "Ag", "relative_intensity": null, "raman_active": true, "kinetic_energy": "O 91%", "motion": "stretches Te–O"}, {"frequency_cm-1": 745, "symmetry": "Au", "relative_intensity": 20, "raman_active": false, "kinetic_energy": "O 94%", "motion": "stretches Te–O"}, {"frequency_cm-1": 757, "symmetry": "Ag", "relative_intensity": null, "raman_active": true, "kinetic_energy": "O 94%", "motion": "stretches Te–O"}, {"frequency_cm-1": 981, "symmetry": "Au", "relative_intensity": 23, "raman_active": false, "kinetic_energy": "O 90%", "motion": "stretches S–O"}, {"frequency_cm-1": 998, "symmetry": "Ag", "relative_intensity": null, "raman_active": true, "kinetic_energy": "O 97%", "motion": "stretches S–O symmetrically"}, {"frequency_cm-1": 1044, "symmetry": "Au", "relative_intensity": 50, "raman_active": false, "kinetic_energy": "O 67%, S 33%", "motion": "stretches S–O antisymmetrically"}, {"frequency_cm-1": 1068, "symmetry": "Ag", "relative_intensity": null, "raman_active": true, "kinetic_energy": "O 61%, S 39%", "motion": "stretches S–O antisymmetrically"}, {"frequency_cm-1": 1117, "symmetry": "Ag", "relative_intensity": null, "raman_active": true, "kinetic_energy": "O 57%, S 43%", "motion": "stretches S–O antisymmetrically"}, {"frequency_cm-1": 1121, "symmetry": "Au", "relative_intensity": 81, "raman_active": false, "kinetic_energy": "O 57%, S 43%", "motion": "stretches S–O antisymmetrically"}, {"frequency_cm-1": 1180, "symmetry": "Ag", "relative_intensity": null, "raman_active": true, "kinetic_energy": "O 56%, S 44%", "motion": "stretches S–O antisymmetrically"}, {"frequency_cm-1": 1190, "symmetry": "Au", "relative_intensity": 100, "raman_active": false, "kinetic_energy": "O 55%, S 45%", "motion": "stretches S–O antisymmetrically"}]}, "ground_state": {"method": "r²SCAN", "program": "our DFT code", "energy_above_hull_meV_per_atom": 0, "magnetic_order_without_4f_moments": "antiferromagnetic"}, "notes_on_the_results": {"notes": ["The second strongest line, at 1121 cm⁻¹, is 81% as strong as the strongest, so a small error could make them change places.", "The Born charges, as means over directions and each element's atoms, are 4.20 for Sm, 1.99 for Cu, 3.74 for Te, 3.81 for S and −1.82 for O. A line's dipole needn't follow from the mean Born charges, since their principal values run from 1.53 to 2.47 for Cu, from 2.55 to 4.48 for Te and from −3.44 to −0.89 for O.", "The remaining notes are on the crystal's structure and ground state.", "Without a U, the gap in r²SCAN of a compound with moments on an open d shell can be several times too narrow."]}, "run_times": {"this_property": ["Our DFT code, r²SCAN finite-difference Γ-point phonons with their ground state (42 atoms, 32 k-points, spin-polarised): 4.5 h on 16 vCPUs (Intel Xeon).", "Our DFT code, r²SCAN single point with Berry-phase polarisation, 64 runs (42 atoms, 48 k-points, spin-polarised): 64 s to 3.6 min each on 16 vCPUs, summing to 1.9 h.", "Our DFT code, HSE06 single point (42 atoms, 12 k-points, spin-polarised): 20 min on 16 vCPUs (AMD EPYC).", "Our DFT code, HSE06 DFPT permittivity and Born charges with their ground state (42 atoms, 12 k-points, spin-polarised): 37 min on 32 vCPUs (AMD EPYC).", "Together these used 127 vCPU-hours."]}}